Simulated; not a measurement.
{"formula": "Ca4O3F2", "space_group": "C2/m", "property": "Bader charges", "method": {"name": "r²SCAN, with Bader's analysis of the density", "program": "our DFT code", "known_error": "In our tests on over 100 crystals, our DFT code's and VASP's mean charges of an element differed by 0.01 e in the median, and by about 0.3 e at most, in perchlorates, where our DFT code's match a calculation with all the electrons."}, "notes": ["A Bader charge is not an oxidation state: in a salt it's usually smaller, and in an alloy it also counts how the atoms share the space.", "Our own script averages the atoms' charges, and gives any maximum of the density on a bond between two like atoms of a non-metal or metalloid to those atoms.", "The remaining notes are on the crystal's structure and ground state.", "The gap in r²SCAN is typically 20 to 30% too narrow, by our tests."], "structure": {"cell": {"a": 11.384, "b": 3.371, "c": 8.601, "beta": 123.66}, "sites": [["Ca", "4i", 0.23, 0, 0.2945], ["Ca", "4i", 0.4077, 0, 0.108], ["O", "2a", 0, 0, 0], ["O", "4i", 0.1988, 0, 0.8134], ["F", "4i", 0.3668, 0, 0.6199]], "relaxed_in": "r²SCAN", "starting_structure": "a calculated one from the Alexandria database"}, "values": {"mean_charges_e": {"Ca": 1.56, "O": -1.51, "F": -0.86}, "mean_basin_volumes_Å3": {"Ca": 12.0, "O": 18.2, "F": 16.5}}, "ground_state": {"method": "r²SCAN", "program": "our DFT code", "energy_above_hull_meV_per_atom": 75, "magnetic_order": "none"}, "run_times": {"this_property": ["Our DFT code, r²SCAN single point with Bader charges (9 atoms, 300 k-points): 14 s on 4 vCPUs (AMD EPYC)."]}}